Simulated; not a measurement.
{"formula": "Sc2WO6", "space_group": "P4_2/mnm", "property": "point defect", "of": {"defect": "Sc vacancy"}, "method": {"name": "HSE06 supercell at one k-point, with the atoms held where r²SCAN left them after a search in PBEsol, and corrected for its size", "program": "VASP 6.6.1, with our DFT code for the band gap and the permittivities, and pydefect 0.10.1 for the correction"}, "notes": ["At a charge of −1 or above, the vacancy's holes can bond the anions around it in many ways. So further starting structures brought those anions together, or moved one towards the empty site. The most promising new structures, if any, were also relaxed in r²SCAN, and count where it finds them clearly lower. A still lower one isn't ruled out.", "Only the nearest neighbours are listed, so longer bonds may be left out.", "The remaining notes are on the crystal's structure and ground state.", "The gap in r²SCAN is typically 20 to 30% too narrow, by our tests.", "With spin–orbit coupling a gap in r²SCAN is usually too narrow, so it needn't be nearer the real one than the gap without."], "caution": "Some of these results are doubtful; see the notes after them.", "structure": {"cell": {"a": 4.755, "c": 9.333}, "sites": [["Sc", "4e", 0, 0, 0.3336], ["W", "2a", 0, 0, 0], ["O", "4f", 0.2875, 0.2875, 0], ["O", "8j", 0.3102, 0.3102, 0.347]], "relaxed_in": "r²SCAN", "starting_structure": "a calculated one from the Alexandria database"}, "values": {"host_band_gap_eV": 3.93, "stable_charges": [3, 2, 1, -3], "further_charges_may_be_stable": true, "transition_levels": [{"charges": "+3/+2", "above_valence_band_eV": 0.47, "below_conduction_band_eV": 3.46}, {"charges": "+2/+1", "above_valence_band_eV": 1.05, "below_conduction_band_eV": 2.88}, {"charges": "+1/-3", "above_valence_band_eV": 1.06, "below_conduction_band_eV": 2.87}]}, "ground_state": {"method": "r²SCAN", "program": "our DFT code", "energy_above_hull_meV_per_atom": 9, "magnetic_order": "none"}, "notes_on_the_results": {"notes": ["Charges from +3 to −3 were calculated, in a supercell of 72 atoms whose images lie 9.5 Å apart. There, at one mean-value k-point, away from Γ, VASP relaxed 47 defect structures with PBEsol, and then, with r²SCAN, the best at each charge that the defect held. A relaxation stops, often at its first step in the second functional, once it is predicted to gain under 4 meV more in the first or 8 meV in the second, and that gain is counted. One that runs out of steps may have up to 50 meV left. The size correction (after Kumagai and Oba) uses a static permittivity of 34.", "VASP then ran HSE06 on seven of the defect's structures and on the perfect cell, with the atoms held. Those are the states that were stable in r²SCAN or might become so, and the hybrid hasn't tested any other charge. The valence-band top is the perfect cell's highest level, moved by r²SCAN's step from its k-point to the true top, and the gap of 3.9 eV is HSE06's by our DFT code. These values leave out spin–orbit coupling, which narrows the ground state's gap by 0.10 eV.", "As the Fermi level rises through the gap, the defect's charge goes from +3 to +2, then +1, then −3. (+3/+2) lies 0.47 eV above the valence-band top and 3.46 eV below the conduction-band bottom. (+2/+1) lies 1.05 eV above the valence-band top and 2.88 eV below the conduction-band bottom. (+1/−3) lies 1.06 eV above the valence-band top and 2.87 eV below the conduction-band bottom. It takes more than one electron at once (negative U), and there the charge 0 lies 0.06 eV higher, −1 lies 0.64 eV higher and −2 lies 0.50 eV higher.", "Counting from the valence-band top, the study from r²SCAN's energies, in the same gap, has (+3/+2) at 0.48 eV; (+2/−3) at 0.95 eV.", "At a charge of −3, its 6 nearest O (at first 2.10 Å away) move about 0.1 Å outwards. At a charge of +1, one O atom nearby moves 2.0 Å, into the empty site, and then has 2 O at 1.47 Å. At a charge of +2, with one unpaired electron and 74% of the atoms' spin on two O, one O atom nearby moves 2.2 Å, into the empty site, and then has 2 O at 1.36 Å. At a charge of +3, one O atom nearby moves 1.3 Å towards the site, and then has 1 O at 1.35 Å, while one other O atom moves 1.2 Å towards the site, and 4 atoms have between them formed 2 O–O bonds of 1.36 Å.", "At a charge of +2, HSE06 leaves a force of 1.5 eV/Å, net of any in the perfect cell, on an atom, so that state might gain up to some tenths of an eV by relaxing.", "The study in r²SCAN has these doubts, which the hybrid hasn't tested. With the Fermi level at the valence-band top, W on Sc's site and a distant vacancy of W together cost 2.1 eV less, so there this vacancy may turn into such a pair.", "In the study in r²SCAN, the last hole at a charge of +3 is bound hardly more deeply, if at all, than one that traps itself in the perfect crystal, which gains 0.43 eV with its self-interaction avoided. So it may belong or pass to the host, and that charge may not be stable. In such a compound of W, HSE06's gap may be too wide as well as too narrow, and the levels' depths err with it.", "The remaining notes are on the crystal's structure and ground state.", "The crystal lies 9 meV per atom above another structure of this formula, one built by analogy with a form of Sc₂TeO₆, in space group P321."], "on_the_method": {"known_error": "This sort of defect wasn't checked systematically, but donors' levels deeper than 0.1 eV were 0.3 eV from measured ones on average, and anion vacancies' 0.5 eV."}}, "run_times": {"this_property": ["Our DFT code, r²SCAN single point (18 atoms, 75 k-points): 6 s on 4 vCPUs (AMD EPYC).", "Our DFT code, HSE06 single point with band energies (18 atoms, 75 k-points, bands at 3 k-points): 92 s on 16 vCPUs (AMD EPYC).", "Our DFT code, r²SCAN single point with band energies (18 atoms, 108 k-points, bands at 4 k-points): 9 s on 4 vCPUs (AMD EPYC).", "Our DFT code, r²SCAN DFPT Γ-point phonons, permittivity and Born charges with their ground state (18 atoms, 64 k-points, further k-points of its own for the field's response): 36 s on 16 vCPUs (AMD EPYC).", "pydefect, finite-size charge corrections, 66 runs: 2 to 7 s each on 4 vCPUs (AMD EPYC), summing to 3.2 min.", "Its runs, timed or not, include those on the perfect crystal, and the semilocal search for the defect's structures."]}}